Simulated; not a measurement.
{"formula": "MgPtGa4", "space_group": "Cmcm", "property": "orbital make-up of the electronic states", "method": {"name": "r²SCAN, with Löwdin's projections of the states", "program": "our DFT code", "known_error": "In our tests on 61 crystals, our DFT code and VASP agreed within 0.05 eV on a centre and 1 point on a share nine times in ten, but another choice of orbitals often changes a share by 10 to 60% of itself, and typically moves a centre by 0.1 eV, or by 0.3 for an early metal's d and 0.7 for a metal's p."}, "notes": ["Our DFT code projects the states on free atoms' orbitals, made orthogonal by Löwdin's method, and our own script averages over energy, so counts and shares are approximate.", "A shell's centre is the mean energy of the middle 80% of its filled states, over all its element's atoms, and its marks are the means around their 10% and 90% points. Its count includes its share of the bonds, so a formally empty shell has one too.", "Energies are from the Fermi level, and states are counted down to −12 eV, or −17 for Ga 4s and Ga 4p. A shell may have gaps between its marks, so its centre is a mean and needn't be a level. Weight in a distant band can pull a mark far out, and the centre too.", "Densities of states are of both spins, and are converged to about 5%, except beside narrow peaks and in dips. Those at the Fermi level are averaged over about 0.1 eV, so beside a steep edge they take in its tail.", "The rest of the states lies in shells that aren't named, such as most elements' outer s, or in no orbital, as between the atoms. Most metals' empty p shells aren't projected on, so their neighbours' counts and shares take in part of that weight.", "These states are calculated without spin–orbit coupling, which would split Pt 5d."], "structure": {"cell": {"a": 3.784, "b": 14.298, "c": 7.783}, "sites": [["Mg", "4c", 0, 0.3712, 0.25], ["Pt", "4c", 0, 0.7347, 0.25], ["Ga", "4a", 0, 0, 0], ["Ga", "4c", 0, 0.5591, 0.25], ["Ga", "8f", 0, 0.1796, 0.0438]], "relaxed_in": "r²SCAN", "starting_structure": "a calculated one from the Alexandria database"}, "values": {"filled_shells": {"Pt 5d": {"electrons_per_atom": 9.0, "centre_eV": -4.29, "lower_mark_eV": -6.0, "upper_mark_eV": -2.5}, "Ga 4s": {"electrons_per_atom": 1.2, "centre_eV": -6.45, "lower_mark_eV": -10.1, "upper_mark_eV": -1.8}, "Ga 4p": {"electrons_per_atom": 2.2, "centre_eV": -3.9, "lower_mark_eV": -8.7, "upper_mark_eV": -0.7}}, "states_at_the_fermi_level_per_eV_per_atom": 0.26, "mean_states_per_eV_per_atom_in_ranges_from_the_fermi_level": {"−1.5 to 0 eV": 0.34, "−0.3 to 0 eV": 0.3, "0 to 0.3 eV": 0.24, "0 to 1.5 eV": 0.27}, "shares_at_the_fermi_level_percent": {"Ga 4p": 66, "Ga 4s": 15, "Pt 5d": 9, "the rest": 10}, "states_at_the_fermi_level_per_eV_per_atom_of_its_element": {"Pt 5d": 0.14, "Ga 4s": 0.059, "Ga 4p": 0.25}}, "ground_state": {"method": "r²SCAN", "program": "our DFT code", "energy_above_hull_meV_per_atom": 46, "magnetic_order": "none"}, "notes_on_the_results": {"notes": ["Within 1.5 eV of the Fermi level the density of states, per eV and atom and averaged over about 0.1 eV, is highest (0.37) at −0.45 eV. Within 1.5 eV of the Fermi level it is lowest (0.23) at +0.20 eV."]}, "run_times": {"this_property": ["Our DFT code, r²SCAN single point with density of states (12 atoms, 500 k-points, 2,916-point k-mesh for the density of states): 37 s on 16 vCPUs (AMD EPYC)."]}}